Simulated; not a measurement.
{"material": "amorphous Hf₅₃Al₁₉Nb₁₇Zr₁₁ oxide", "nominal_atomic_percent": {"Al": 6.35, "Hf": 17.73, "Nb": 5.69, "O": 66.56, "Zr": 3.68}, "how_its_cells_were_made": "The learned potential PET-MAD-S 1.6 cooled 6 melts of about 100 atoms (starting temperature 4100 to 4400 K) at 89 to 97 K/ps, with its pressure corrected to DFT's, to 45% of their starting temperature, and then to 300 K in a few ps. VASP, in r²SCAN+rVV10 without spin, then relaxed each glass's atoms and volume at 0 K. Springs kept the hot anions from pairing. So fast a quench leaves more disorder than a real glass has, and the composition may really crystallise or unmix.", "cell": "Number 4 of 6. One cell's values scatter about the glass's.", "atoms_in_the_cell": {"Al": 6, "Hf": 17, "Nb": 6, "O": 66, "Zr": 4}, "structure": {"method": "A learned potential's quench, last relaxed in r²SCAN+rVV10 by our DFT code.", "cubic_cell_side_angstrom": 10.692, "positions_angstrom": {"Al": [[0.48, 7.87, 10.35], [5.74, 4.43, 9.24], [8.43, 8.73, 6.15], [8.35, 0.64, 0.4], [10.33, 3.22, 8.1], [5.73, 8.24, 4.07]], "Hf": [[9.27, 9.24, 9.01], [4.47, 2.33, 1.53], [8.89, 0.89, 6.59], [1.54, 9.78, 7.19], [2.79, 4.23, 9.49], [0.75, 1.06, 9.98], [10.34, 3.77, 4.5], [9.37, 7.52, 1.91], [0.01, 6.02, 7.11], [3.33, 6.91, 7.72], [3.0, 9.7, 10.29], [7.15, 3.43, 6.76], [2.77, 9.89, 3.39], [8.28, 5.97, 9.49], [1.86, 7.2, 4.78], [7.54, 6.06, 4.98], [2.66, 6.75, 1.59]], "Nb": [[6.06, 8.99, 8.54], [2.0, 2.41, 6.35], [5.7, 9.91, 1.2], [4.24, 4.82, 4.51], [7.9, 3.62, 1.44], [9.64, 10.62, 3.61]], "O": [[6.03, 4.65, 5.43], [2.55, 0.55, 8.99], [1.84, 8.11, 2.89], [8.67, 4.45, 5.56], [9.8, 8.8, 0.39], [9.16, 4.69, 0.39], [9.0, 7.04, 6.33], [7.18, 1.66, 6.0], [8.24, 6.19, 3.13], [7.77, 9.82, 7.56], [4.62, 3.31, 10.3], [2.17, 5.17, 0.45], [2.53, 2.68, 0.83], [9.7, 4.88, 8.46], [0.72, 9.53, 9.25], [7.05, 5.14, 8.15], [4.53, 6.59, 1.11], [0.24, 6.56, 1.11], [6.39, 8.56, 2.41], [5.02, 8.87, 10.16], [8.49, 10.14, 5.07], [0.8, 0.19, 3.27], [3.29, 1.11, 2.8], [2.61, 0.71, 6.3], [8.93, 3.37, 2.93], [8.74, 2.56, 7.78], [1.34, 7.56, 6.84], [10.63, 2.13, 0.97], [3.35, 3.74, 5.71], [1.79, 9.25, 5.18], [0.42, 1.49, 7.58], [3.83, 9.35, 1.6], [4.3, 5.46, 8.87], [5.34, 10.68, 8.05], [0.45, 3.83, 6.6], [3.01, 2.84, 8.04], [10.15, 7.25, 9.0], [0.71, 3.98, 2.69], [9.46, 0.5, 9.73], [7.54, 2.18, 0.38], [1.66, 0.06, 0.74], [10.08, 9.62, 7.05], [5.84, 0.8, 2.11], [4.48, 0.67, 0.03], [2.2, 7.85, 10.61], [3.51, 6.45, 5.79], [7.66, 7.87, 8.99], [4.12, 3.61, 3.13], [5.63, 6.44, 3.78], [9.74, 1.61, 4.87], [0.77, 3.23, 9.54], [5.77, 2.96, 8.14], [6.74, 5.0, 10.62], [2.89, 5.88, 3.47], [5.29, 7.72, 7.55], [1.82, 5.57, 8.29], [4.31, 9.13, 4.32], [7.18, 10.11, 10.59], [7.86, 7.05, 0.69], [6.99, 8.05, 5.27], [1.37, 2.53, 4.54], [3.03, 8.84, 8.24], [9.78, 8.74, 3.42], [8.71, 0.34, 2.1], [0.41, 5.79, 4.98], [6.29, 4.13, 2.19]], "Zr": [[0.38, 4.24, 0.76], [1.47, 1.95, 2.42], [6.31, 6.25, 1.72], [4.45, 1.54, 8.85]]}}, "density": {"method": "The volume that VASP's r²SCAN+rVV10 gave after the learned potential's quench.", "known_error": "It was 4% from the measured density (root mean square) in 45 oxide glasses and dense films.", "g_per_cm3": 7.03}, "thermal_conductivity": {"method": "Calculated by the harmonic theory of Allen and Feldman, in r²SCAN+rVV10 without spin, by our plane-wave PAW DFT code. That relaxed the cell's atoms again at its volume, to 0.003 eV/Å, and found its force constants by perturbation theory, at 500 eV and Γ. They were interpolated to 4×4×4 wavevectors, with the long-ranged forces of the Born charges. A mode's diffusivity sums its couplings to the others by the heat flux, and we gave that sum's delta function a Gaussian's standard deviation of 1.2 meV, which is four spacings of the lower half of the modes. The modes have Bose–Einstein statistics, and the structure is frozen at every temperature. Anharmonicity, the long free paths of sound waves, any electrons' heat and a film's interfaces are left out.", "known_error": "It usually reads low, and it failed its check on films. For about 55 bulk oxide glasses at room temperature, it gave a median 0.8 of the measured value, and 0.65 to 1.1 for eight in ten. About a quarter of those were measured as diffusivities, which we multiplied by our own heat capacities. For 19 oxide and nitride films the median was 0.8 too, but that range was 0.5 to 1.6, and it predicted the changes between one laboratory's films no better than assuming none. In–Zn and In–Ga–Zn oxides read 0.45 to 0.75, and no oxide of Hf or Zr could be checked. Other temperatures are nearly unchecked, and the cold values can be much lower still, as Si₃N₄'s was at 100 K.", "cautions": ["Some of these results are doubtful; see the notes after them."], "at_300_k_w_per_m_k": 0.825, "along_x_y_and_z_at_300_k_w_per_m_k": [0.818, 0.875, 0.781], "by_temperature_w_per_m_k": {"100 K": 0.384, "150 K": 0.543, "200 K": 0.666, "250 K": 0.757, "300 K": 0.825, "400 K": 0.911, "500 K": 0.961, "600 K": 0.991}, "notes_on_the_results": {"cautions": ["In this cell, some interpolated modes away from Γ are imaginary, and are left out.", "In this cell, halving or doubling the Gaussian changes the value at 100 K by 10%."]}}, "dielectric_response": {"method": "Perturbation theory in r²SCAN+rVV10 by our DFT code, on a shifted 2×2×2 mesh, with the ions' part from the harmonic modes at Γ. One soft mode can dominate that part in a cell.", "known_error": "These weren't themselves checked against measurements. In 356 oxide cells both constants were a median 2% above those of a method in VASP, whose static constant erred by about 25% against measured oxides. That one was 1.6 to 1.8 times too high for five of nine films with much La or Zr, and only 0.4 to 0.6 of the four highest measured constants, those of Nb₂O₅, SrTa₂O₆, LaLuO₃ and a bismuth borate.", "electronic_dielectric_constant": 4.23, "static_dielectric_constant": 18.0, "mean_born_charges_e": {"Al": 3.04, "Hf": 4.99, "Nb": 5.65, "O": -2.37, "Zr": 4.91}}, "run_times": ["r²SCAN+rVV10 relaxation, perturbation theory with a field and Allen–Feldman sums in our DFT code (99 atoms): 581 s on 16 vCPUs (AMD EPYC)."]}